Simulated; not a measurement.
{"formula": "Y3IrIn5", "space_group": "P-62m", "property": "Bader charges", "method": {"name": "r²SCAN, with Bader's analysis of the density", "program": "our DFT code", "known_error": "In our tests on over 100 crystals, our DFT code's and VASP's mean charges of an element differed by 0.01 e in the median, and by about 0.3 e at most, in perchlorates, where our DFT code's match a calculation with all the electrons."}, "notes": ["Sites are numbered by element in the order of the structure's list, and are given only where an element's atoms differ by 0.05 e or more.", "A Bader charge is not an oxidation state: in a salt it's usually smaller, and in an alloy it also counts how the atoms share the space.", "Our own script averages the atoms' charges, and gives any maximum of the density on a bond between two like atoms of a non-metal or metalloid to those atoms.", "Electrons between the atoms, as in an electride, count as an atom's unless the density has a maximum there.", "The values leave out spin–orbit coupling."], "structure": {"cell": {"a": 7.457, "c": 4.491}, "sites": [["Y", "3f", 0.391, 0, 0], ["Ir", "1a", 0, 0, 0], ["In", "2d", "1/3", "2/3", 0.5], ["In", "3g", 0.7627, 0, 0.5]], "relaxed_in": "r²SCAN", "starting_structure": "a calculated one from the Alexandria database"}, "values": {"mean_charges_e": {"Y": 1.62, "Ir": -1.8, "In": -0.61}, "charges_of_unlike_sites_e": {"In1": -1.33, "In2": -0.12}, "mean_basin_volumes_Å3": {"Y": 17.4, "Ir": 27.5, "In": 27.3}}, "ground_state": {"method": "r²SCAN", "program": "our DFT code", "energy_above_hull_meV_per_atom": 0, "magnetic_order": "none"}, "run_times": {"this_property": ["Our DFT code, r²SCAN single point with Bader charges (9 atoms, 539 k-points): 27 s on 4 vCPUs (AMD EPYC)."]}}